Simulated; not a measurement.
{"formula": "LiTlSrO3", "space_group": "P2_1/m", "property": "band gap", "method": {"name": "HSE06, without phonons or spin–orbit coupling, but for the values that name the coupling", "program": "dft", "known_error": "In our tests on 150 semiconductors to which it gave 1 to 4 eV, HSE06 missed the measured gap by 0.3 eV on average, and was up to about 1 eV too narrow in ionic ones."}, "notes": ["The change that spin–orbit coupling makes to the gap is from HSE06 made self-consistent with it.", "Coordinates of k are in the reciprocal axes of the conventional cell."], "structure": {"cell": {"a": 7.041, "b": 3.422, "c": 7.119, "beta": 103.68}, "sites": [["Li", "2e", 0.0888, 0.25, 0.0923], ["Tl", "2e", 0.6673, 0.25, 0.6725], ["Sr", "2e", 0.1854, 0.25, 0.727], ["O", "2e", 0.1096, 0.25, 0.3605], ["O", "2e", 0.5655, 0.25, 0.3445], ["O", "2e", 0.8162, 0.25, 0.9829]], "relaxed_in": "r²SCAN", "starting_structure": "a calculated one from the Alexandria database"}, "values": {"band_gap_eV": 2.48, "gap_type": "indirect", "valence_top_at": "zone-boundary point k = (0.5, 0, −0.5)", "conduction_bottom_at": "Γ", "least_direct_gap_eV": 2.7, "least_direct_gap_at": "Γ", "band_gap_with_spin_orbit_eV": 2.48, "least_direct_gap_with_spin_orbit_eV": 2.7}, "ground_state": {"method": "r²SCAN", "program": "dft", "energy_above_hull_meV_per_atom": 27, "band_gap_eV": 1.69, "band_gap_with_spin_orbit_eV": 1.68, "magnetic_order": "none"}, "run_times": {"this_property": ["HSE06 single point with band energies, 2 runs (12 atoms): 16 s (30 k-points, bands at 1 k-point) and 20 s (70 k-points, bands at 6 k-points) on 16 vCPUs (Intel Xeon).", "HSE06+SOC single point with band energies (12 atoms, 30 k-points, bands at 1 k-point): 74 s on 16 vCPUs (Intel Xeon).", "Together these used 29 vCPU-minutes."]}}